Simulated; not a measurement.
{"formula": "CuCo4AlSe8", "space_group": "F-43m", "property": "large polarons", "method": {"name": "r²SCAN, by Fröhlich's model and Feynman's solution of it, from the band masses, the Born charges and the vibrations at Γ", "program": "dft", "known_error": "In our tests on six simple semiconductors and halides, the electrons' coupling lay within 20% of the value that follows from measurements in five (listed by Devreese, arXiv:cond-mat/0004497) and was half of it in CuCl (whose measured phonon we took from memory), and holes, edges of d or f bands and compounds of Pb, Bi or Po weren't tested."}, "notes": ["Spin–orbit coupling is left out. Where an edge is made of the levels of Se, other than s levels, it can change that carrier's mass severalfold, and the other values change with the mass.", "Masses are in electron masses, at the polar phonons' energy from each band edge, and α is the Fröhlich coupling. The model leaves out short-range forces, which can trap a carrier whatever its α.", "Here k is in the reciprocal vectors of the cell that is given.", "The remaining notes are on the crystal's structure and ground state.", "r²SCAN puts Cu's and Ag's filled d levels too high, so such a compound's gap is typically 0.6 to 1.1 eV too narrow, and can close."], "caution": "Some of these results are doubtful; see the notes after them.", "structure": {"cell": {"a": 10.072}, "sites": [["Cu", "4a", 0, 0, 0], ["Co", "16e", 0.6278, 0.6278, 0.6278], ["Al", "4c", 0.25, 0.25, 0.25], ["Se", "16e", 0.3876, 0.3876, 0.3876], ["Se", "16e", 0.8614, 0.8614, 0.8614]], "relaxed_in": "r²SCAN", "starting_structure": "a guess, made by putting other elements into a structure that a learned potential had relaxed, and scaling its cell"}, "values": {"electron_frohlich_coupling": null, "electron_polaron_binding_meV": null, "electron_polaron_mass_m_e": null, "hole_frohlich_coupling": 0.072, "hole_polaron_binding_meV": 2.5, "hole_polaron_mass_m_e": 3.5, "mean_longitudinal_polar_phonon_meV": 34}, "ground_state": {"method": "r²SCAN", "program": "dft", "energy_above_hull_meV_per_atom": 16, "magnetic_order": "none"}, "notes_on_the_results": {"notes": ["ε∞ is 16.03 and ε₀ is 16.6, and 1/ε∞ − 1/ε₀, as a mean over directions, is 0.00222. The longitudinal polar modes that screen most lie between 14 and 44 meV. One mean stands for them only roughly.", "Electrons, at a point near k = (1, 0.11, 0.11): the conductivity mass is 0.91, and α uses ⟨√m⟩² = 0.87. Summed over the polar modes, α is 0.04, and with a mean phonon of 34 meV the length √(ħ/2mω) is 11.3 Å. The polaron is bound by 1.4 meV, and its mass is 0.91. By direction and band, the masses run from about 0.57 to 1.7 or more, so one mass stands for them only roughly. None of these numbers for the electrons counts as a value, since in r²SCAN another valley, or a flat stretch of the band, lies within 0.05 eV of their edge, and the model leaves that out.", "Holes, at Γ: the conductivity mass is 3.4, and α uses ⟨√m⟩² = 2.5, over 3 bands. Summed over the polar modes, α is 0.07, and with a mean phonon of 34 meV the length √(ħ/2mω) is 6.7 Å. The polaron is bound by 2.5 meV, and its mass is 3.5. By direction and band, the masses run from about 0.26 to 5.0 or more, so one mass stands for them only roughly.", "Each band within 0.12 eV of an edge is calculated out to 0.4 Å⁻¹ from it, and interpolated smoothly between the calculated directions. The conductivity mass is from the carriers' mean squared speed in those bands, by Boltzmann's weights. Their kT is set to two fifths of the phonons' energy, so that a parabolic band's current would be carried at that energy.", "For the coupling and the range of masses, a band is taken as a parabola in each direction, which understates α and the polaron's mass where it flattens further out. Where it doesn't reach the phonons' energy, the parabola is fitted where it comes nearest to that, and is rough. In the coupling, a split-off band counts by its Boltzmann factor at 300 K, or is left out if it's over 0.04 eV away and flat in some direction. A polaron's mass is the conductivity mass times the factor that Feynman's whole solution gives for the ellipsoid that best fits its band.", "With so narrow a calculated gap, ε∞ and a light band's mass can be far off, and the polarons' values with them."]}, "run_times": {"this_property": ["r²SCAN DFPT Γ-point phonons, permittivity and Born charges with their ground state (14 atoms, 5×5×5 k-mesh, further k-points of its own for the field's response): 94 s on 16 vCPUs (Intel Xeon).", "r²SCAN single point with band energies (14 atoms, 5×5×5 k-mesh, bands at 99 k-points): 10 s on 16 vCPUs (AMD EPYC).", "r²SCAN single point with band energies, 2 runs (14 atoms, 5×5×5 k-mesh): 17 s (bands at 1 k-point) and 58 s (bands at 49 k-points) on 4 vCPUs (Intel Xeon).", "Together these used 33 vCPU-minutes."]}}